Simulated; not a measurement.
{"step": "Rh(CH2CHCH2)3* + O* → Rh(CH2CHCH2)2* + CH2CH(CH2)O*", "face": "Rh(211)", "about": "Part of a network of reactions for the thermal atomic layer deposition of Rh on itself. The slab was cut from the crystal at rev-vdW-DF2's lattice (a = 3.811 Å), and is 8.4 Å thick, with its lowest 50% of atoms held. It has (111) terraces three atoms wide, between (100) steps. In rev-vdW-DF2's tests of this slab with Cl, CO and an adatom, a finer k-mesh than the energies' moved an energy of adsorption by up to 0.02 eV (1.3%), a wider cell (where the site was the same) by 0.006 eV (0.4%), and more held layers by 0.03 eV (1.7%), where the percentages are of those energies' mean size. The clean slab has no moment in rev-vdW-DF2, but r²SCAN+rVV10 has a magnetic state that is 2 meV an atom lower, which isn't used.", "method": "Plane-wave PAW DFT in our DFT code. rev-vdW-DF2 made the structures and vibrations, from starts that learned potentials proposed, and r²SCAN+rVV10, optB88-vdW and RPBE are single points on those structures. optB88-vdW is close kin to rev-vdW-DF2, so their agreement shows little, and RPBE has no dispersion, so it binds large fragments too weakly. A star marks what is adsorbed. Each fragment is alone in its cell on a clean face, where a film that grows is crowded and rough. Energies are electronic, with no zero-point energy unless they say so. The slab is Rh120, with its lowest 60 atoms held, in a cell of 1.78 nm² by 25 Å, with a dipole correction. Its k-mesh is 2×2 shifted for structures and 2×2 shifted for energies, which are extrapolated from a Gaussian smearing of 0.2 eV. Each energy had a search for lower electronic states. rev-vdW-DF2's also tested for a magnet, and the other methods have spin only where it found one. Wavenumbers are with the slab held still, so by the reduced mass the stretch of a bond to one of its atoms is too low, by up to about half where that atom is much the lighter. Reactants and products are each at their lowest found, and apart, from runs that aren't among those timed here. For a metal complex that any cycle doses, a whole silane, H2, O2, O3 and N2O, that is only among the forms in which it lands from the gas. Atoms count as bonded within 1.22 times the sum of their covalent radii plus 0.1 Å, and hollows of different stacking aren't told apart.", "search": "The learned potential PET-MAD began 64 scans, and refined the lowest. Another learned potential climbed from 32 copies of the lowest tops. DFT tried 1 of the lowest paths, and a lower one may exist. Moves between sites and conformers are taken to be faster than the step. One calculator jumped between all these structures, which is the likely cause of any warning on its trajectory's energy.", "known_errors": ["Against 15 barriers of small molecules on Ru, Rh, Ir and NiAl, derived from measurements (three are those of functionals that match molecular beams, one of them RPBE), the mean absolute error was 0.41 eV (46% of the mean size) in rev-vdW-DF2, 0.50 (55%) in r²SCAN+rVV10, 0.35 (39%) in optB88-vdW and 0.16 (18%) in RPBE. On average rev-vdW-DF2 put the 7 from the gas 0.56 eV (77%) too low, the 5 splittings on the surface 0.29 eV (31%) too low and the 3 recombinations 0.28 eV (22%) too high. In rev-vdW-DF2, 29 differences between them of over 0.2 eV (0.87 on average) were 58% off, and 86% had the right sign. So rev-vdW-DF2 missed our pass mark (0.2 eV and 25%, with differences under 50% off and 85% right in sign). RPBE met it. Trends between faces are barely tested. No measured case had a halogen, a precursor or a large ligand, or was on Mo or a silicide.", "In all 26 whole reactions that were checked against tabulated enthalpies (of metal halides, carbonyls and RuO₄), all four methods put the way from the gaseous precursor to the film too far uphill, by a mean 1.6 to 1.9 eV a molecule (47% to 57% of the mean size). Their spread doesn't show this error, and how it's shared among the steps is unknown.", "A random 162 steps were searched again on PET-MAD alone, about three times as hard and from another seed. In rev-vdW-DF2 its top was over 0.1 eV lower (about 14% of a typical barrier) in 24, and that much higher in 11. Only 10 of the lower ones were converged saddles that lead to the products, and those were at most 0.5 eV lower.", "As a test of the program alone, VASP made r²SCAN+rVV10 single points on the same structures for 1099 steps of smaller fragments without spin. Its barriers differed from our DFT code's by a mean 0.004 eV (0.6% of their mean size), and by at most 0.03."], "outcome": "On the lowest proposed path DFT couldn't converge this step's saddle, so the barrier is only an estimate, which may be too high or too low. The top is no stationary point: DFT relaxed it with its reacting coordinates held where PET-MAD's path was highest, and with springs on any other bond within the adsorbate that was about to part. ", "reaction_energy_eV": {"rev-vdW-DF2": 0.1, "r²SCAN+rVV10": 0.06, "optB88-vdW": 0.09, "RPBE": 0.12, "range": "0.06 eV, of values near zero (0.04 eV without RPBE)", "signs": "agree"}, "in_rev-vdW-DF2": {"apart": {"Rh(CH2CHCH2)3*": "Rh to 5 Rh; C to 1 Rh (×3); C to 2 Rh (×3); H to 1 Rh (×2)", "O*": "O to 2 Rh", "Rh(CH2CHCH2)2*": "Rh to 5 Rh; C to 2 Rh (×2); H to 1 Rh (×2); C to 1 Rh", "CH2CH(CH2)O*": "C to 1 Rh (×2); O to 2 Rh"}, "at_the_top": {"bonds_to_the_slab_Å": {"Rh1–Rh(s)": [2.58, 2.58, 2.68, 2.78, 2.85], "C7–Rh(s)": [2.23, 2.31, 2.33], "H8–Rh(s)": [1.89], "H9–Rh(s)": [1.97], "C10–Rh(s)": [2.08], "C13–Rh(s)": [2.22], "C18–Rh(s)": [2.21], "C23–Rh(s)": [2.16], "O26–Rh(s)": [1.84, 2.0]}, "own_bonds_Å": {"Rh1–C2": 2.16, "Rh1–C5": 2.23, "C2–C5": 1.41, "C5–C7": 1.49, "C7–H8": 1.17, "C7–H9": 1.15, "C10–C13": 1.46, "Rh1–C15": 2.12, "C13–C15": 1.46, "C18–C21": 1.42, "C21–C23": 1.44}, "bader_charge_e": -0.9, "bader_charges_e": {"Rh1": 0.22, "C2": -0.09, "C5": -0.05, "C7": -0.24, "C10": -0.12, "C13": -0.08, "C15": -0.1, "C18": -0.1, "C21": 0.04, "C23": -0.12, "O26": -0.73}, "work_function_eV": {"clean": 5.14, "with_it": 4.47}, "d_band_centre_of_the_bonded_atoms_when_clean_eV": -1.71, "largest_move_of_a_slab_atom_Å": 0.34}}, "notes": ["Whatever has over nine atoms other than H is in a wider cell than the rest. Each energy is taken against its own cell's clean slab."], "run_times": ["a search for a fragment's poses with the learned potential PET-MAD (145 atoms): 4,305 s on 16 vCPUs (Intel Xeon).", "a search for a step's saddles with the learned potential PET-MAD (146 atoms): 9,385 s on 16 vCPUs (Intel Xeon).", "rev-vdW-DF2 search for a saddle and its ends in our DFT code, with the learned potential PET-MAD choosing the steps (146 atoms): 17,660 s on 16 vCPUs (AMD EPYC).", "rev-vdW-DF2 relaxation of a slab in our DFT code (120 atoms): 124 s on 16 vCPUs (AMD EPYC).", "rev-vdW-DF2 single point on a slab in our DFT code, with a search for lower electronic states, 3 runs (120 to 146 atoms): 351 to 678 s each on 16 vCPUs (AMD EPYC, Intel Xeon).", "r²SCAN+rVV10 single point on a slab in our DFT code, with a search for lower electronic states, 2 runs (120 to 146 atoms): 295 to 355 s each on 16 vCPUs (AMD EPYC).", "optB88-vdW single point on a slab in our DFT code, with a search for lower electronic states, 2 runs (120 to 146 atoms): 85 to 154 s each on 16 vCPUs (AMD EPYC, Intel Xeon).", "RPBE single point on a slab in our DFT code, with a search for lower electronic states, 2 runs (120 to 146 atoms): 174 to 187 s each on 16 vCPUs (AMD EPYC, Intel Xeon).", "searches for saddles and their ends with a learned potential, and not DFT (146 atoms): 45 s on one shared H100.", "rev-vdW-DF2 force constants of an adsorbate by finite differences in our DFT code, 5 runs (146 atoms): 1,886 to 2,655 s each on 16 vCPUs (AMD EPYC, Intel Xeon)."]}